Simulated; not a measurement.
{"formula": "LaNiZr2N4", "space_group": "Cmcm", "property": "plasma frequency and Fermi velocity", "method": {"name": "r²SCAN", "program": "The DFT code and BoltzTraP2 26.3.1", "known_error": "In our tests on 28 metals, its plasma frequencies missed the measured ones by 13% in the median and were mostly too high, most of all in the magnets Fe and FeSn, at 1.7 and 2.6 times the measured."}, "notes": ["BoltzTraP2 interpolated the bands from 190 irreducible k-points. The sums over the Fermi surface are at 300 K, without spin–orbit coupling. The plasma frequency is Drude's, unscreened. All electrons are taken to have one mean free path λ, which isn't calculated. Correlations that make electrons heavier are left out.", "These are the figures of the magnetic order that is given, and can change much with that order.", "The remaining notes are on the crystal's structure and ground state.", "r²SCAN can give a metal moments that are too large, or that the real one lacks, and can choose the wrong order."], "caution": "The crystal's structure or ground state is in some doubt; see the notes after the results.", "values": {"plasma_frequency_eV": 2.03, "rms_fermi_velocity_1e5_m_per_s": 2.82, "resistivity_times_mean_free_path_1e-16_ohm_m2": 36.5, "lowest_plasma_frequency_eV": 1.2, "highest_plasma_frequency_eV": 2.35, "resistivity_times_mean_free_path_along_best_axis_1e-16_ohm_m2": 27.2, "resistivity_times_mean_free_path_along_worst_axis_1e-16_ohm_m2": 91.0, "spin_polarisation_of_current_percent": -83}, "structure": {"cell": {"a": 3.292, "b": 11.095, "c": 11.168}, "sites": [["La", "4c", 0, 0.1025, 0.25], ["Ni", "4c", 0, 0.8392, 0.25], ["Zr", "8f", 0, 0.3661, 0.0552], ["N", "4a", 0, 0, 0], ["N", "4c", 0, 0.4373, 0.25], ["N", "8f", 0, 0.2651, 0.6095]], "relaxed_in": "r²SCAN", "starting_structure": "a calculated one from the Alexandria database"}, "ground_state": {"method": "r²SCAN", "program": "dft", "energy_above_hull_meV_per_atom": 0, "magnetic_order": "ferromagnetic", "kind_of_order_is_decided_in_this_method": false}, "notes_on_the_results": {"notes": ["The plasma frequency is 2.35 eV along a, 2.32 along c and 1.20 along b, with a root mean square of 2.03.", "The resistivity times λ is 27.2 × 10⁻¹⁶ Ω m² along a, 29.1 along c and 91.0 along b, with a harmonic mean of 36.5.", "The mean plasma frequency is 0.59 eV for the majority spin and 1.94 eV for the minority spin, which add in squares. In these sums the two spins have 0.05 and 0.20 states per eV and atom, with root-mean-square velocities of 1.79 and 3.03 × 10⁵ m/s. With one relaxation time, the current's spin polarisation is 83%, in favour of the minority spin.", "The remaining notes are on the crystal's structure and ground state.", "The magnetic order is undecided, since the lowest states are too close to rank with confidence."]}, "run_times": {"this_property": ["r²SCAN single point with band energies, 3 runs (16 atoms, 768 k-points, spin-polarised): from 42 s (bands at 96 k-points) to 62 s (bands at 190 k-points) on 16 vCPUs (AMD EPYC), summing to 2.6 min.", "BoltzTraP2, band interpolation and Boltzmann transport, 2 runs (16 atoms, 12 bands): 4 s (96 irreducible k-points) and 4 s (190 irreducible k-points) on 4 vCPUs (Intel Xeon).", "Together these used 43 vCPU-minutes."]}}